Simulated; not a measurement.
{"formula": "Ca2Mg3Pd2", "space_group": "C2/m", "property": "plasma frequency and Fermi velocity", "method": {"name": "r²SCAN", "program": "The DFT code and BoltzTraP2 26.3.1", "known_error": "In our tests on 28 metals, its plasma frequencies missed the measured ones by 13% in the median and were mostly too high, most of all in the magnets Fe and FeSn, at 1.7 and 2.6 times the measured."}, "notes": ["BoltzTraP2 interpolated the bands from 2732 irreducible k-points. The sums over the Fermi surface are at 300 K, without spin–orbit coupling. The plasma frequency is Drude's, unscreened. All electrons are taken to have one mean free path λ, which isn't calculated. Correlations that make electrons heavier are left out."], "values": {"plasma_frequency_eV": 4.88, "rms_fermi_velocity_1e5_m_per_s": 6.48, "resistivity_times_mean_free_path_1e-16_ohm_m2": 14.3, "lowest_plasma_frequency_eV": 4.38, "highest_plasma_frequency_eV": 5.17, "resistivity_times_mean_free_path_along_best_axis_1e-16_ohm_m2": 12.8, "resistivity_times_mean_free_path_along_worst_axis_1e-16_ohm_m2": 17.3}, "structure": {"cell": {"a": 10.622, "b": 4.286, "c": 7.676, "beta": 114.03}, "sites": [["Ca", "4i", 0.3558, 0, 0.2117], ["Mg", "2a", 0, 0, 0], ["Mg", "4i", 0.1394, 0, 0.4386], ["Pd", "4i", 0.3602, 0, 0.7945]], "relaxed_in": "r²SCAN", "starting_structure": "a calculated one from the Alexandria database"}, "ground_state": {"method": "r²SCAN", "program": "dft", "energy_above_hull_meV_per_atom": 8, "magnetic_order": "none"}, "notes_on_the_results": {"notes": ["The plasma frequency is 5.17 eV at 23° from [101], 5.05 along b and 4.38 at 3° from [10−1], with a root mean square of 4.88. On their own k-mesh, these sums have 0.49 states per eV and atom at the Fermi level.", "The resistivity times λ is 12.8 × 10⁻¹⁶ Ω m² at 21° from [101], 13.6 along b and 17.3 along [10−1], with a harmonic mean of 14.3."]}, "run_times": {"this_property": ["r²SCAN single point with band energies, 8 runs (7 atoms, 288 k-points): from 9 s (bands at 137 k-points) to 24 s (bands at 1,366 k-points) on 16 vCPUs (AMD EPYC), summing to 1.9 min.", "BoltzTraP2, band interpolation and Boltzmann transport, 4 runs (7 atoms, 5 bands): from 7 s (137 irreducible k-points) to 45 s (2,732 irreducible k-points) on 4 vCPUs (AMD EPYC), summing to 72 s.", "Together these used 36 vCPU-minutes."]}}